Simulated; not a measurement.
{"formula": "Sr2NiCuN", "space_group": "P4/mmm", "property": "magnetic ground state among collinear orders", "method": {"name": "r²SCAN", "program": "dft", "known_error": "On metals of V to Ni other than oxides and halides in our tests, it told rightly whether a magnet has a net moment or is an antiferromagnet in 82 of 96, made strong magnets' net moments 14% too large on average, and gave moments to 13 of 22 that have no magnetic order. Its competing phases and elements may have used any of our builds. Put on one zero, their energies agreed within 0.13 meV per atom in nine of ten, but about one magnetic run in fifty ended in another state."}, "notes": ["The moments are spins alone, and a site's is that within a sphere whose radius is about 0.4 of its atom's shortest bond.", "The polarisation is averaged over about 0.1 eV.", "Moments that are too large can reverse the polarisation's sign, as they do in iron.", "In our tests r²SCAN made most magnetic metals' net moments too large, a few by over half. A weak moment can be several times too large, and even a large one may not be real."], "caution": "Some of these results are doubtful; see the notes after them.", "values": {"magnetic_order": "ferromagnetic", "kind_of_order_is_decided_in_this_method": false, "net_moment_μB_per_formula_unit": 0.35, "magnetisation_T": 0.04, "site_moments_μB": {"Ni": 0.36, "N": 0.13}, "spin_polarisation_at_fermi_level_percent": 0, "list_of_orders": [{"order": "spins opposed in all of the Ni–Ni pairs at 5.33 Å", "energy_meV_per_magnetic_atom": -1.9}, {"order": "parallel spins", "energy_meV_per_magnetic_atom": 0}, {"order": "spins opposed in half of the Ni–Ni pairs at 5.33 Å", "energy_meV_per_magnetic_atom": 1.5}, {"order": "no moments", "energy_meV_per_magnetic_atom": 1.6}]}, "structure": {"cell": {"a": 5.332, "c": 3.577}, "sites": [["Sr", "2e", 0, 0.5, 0.5], ["Ni", "1a", 0, 0, 0], ["Cu", "1c", 0.5, 0.5, 0], ["N", "1b", 0, 0, 0.5]], "relaxed_in": "r²SCAN", "starting_structure": "a calculated one from the Alexandria database"}, "ground_state": {"method": "r²SCAN", "program": "dft", "energy_above_hull_meV_per_atom": 83}, "notes_on_the_results": {"notes": ["By their coarse meshes of k-points, the list's energies can be several meV off.", "The magnetic order is undecided, since the lowest states are too close to rank with confidence. One of them has no moments, and the values are for another. The pairs that N bridges at over 140° are Ni–N–Ni at 3.58 Å (180°). DFT often gives a metal weak moments that the real one lacks, so this one's may not be real.", "No state is clearly lower than this one, of those found from nine collinear starts. The list's distances and energies, per Ni, are from rougher runs with fewer k-points, on the structure relaxed from parallel spins. With the two compared states relaxed and with the full k-points, the best other state, which has no moments, lies 0.1 meV per Ni lower. That is so slight that parallel spins are shown by convention."]}}